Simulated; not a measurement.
{"step": "SiHOC(CH3)(CHC(CH3)(O))* → acac* + SiH*", "abbreviations": {"acac": "acetylacetonate, C5H7O2"}, "face": "Pt(111)", "about": "Part of a network of reactions for the thermal atomic layer deposition of Pt on itself. The slab was cut from the crystal at rev-vdW-DF2's lattice (a = 3.954 Å), and is 6.8 Å thick, with its lowest 50% of atoms held. In rev-vdW-DF2's tests of this slab with Cl, CO and an adatom, a finer k-mesh than the energies' moved an energy of adsorption by up to 0.02 eV (1.5%), a wider cell (where the site was the same) by 0.03 eV (1.7%), and more held layers by 0.04 eV (2.7%), where the percentages are of those energies' mean size.", "method": "Plane-wave PAW DFT in our DFT code. rev-vdW-DF2 made the structures and vibrations, from starts that learned potentials proposed, and r²SCAN+rVV10, optB88-vdW and RPBE are single points on those structures. optB88-vdW is close kin to rev-vdW-DF2, so their agreement shows little, and RPBE has no dispersion, so it binds large fragments too weakly. A star marks what is adsorbed. Each fragment is alone in its cell on a clean face, where a film that grows is crowded and rough. Energies are electronic, with no zero-point energy unless they say so. The slab is Pt76, with its lowest 38 atoms held, in a cell of 1.29 nm² by 25 Å, with a dipole correction. Its k-mesh is 2×2 shifted for structures and 3×3 shifted for energies, which are extrapolated from a Gaussian smearing of 0.2 eV. Each energy had a search for lower electronic states. rev-vdW-DF2's also tested for a magnet, and the other methods have spin only where it found one. Wavenumbers are with the slab held still, so by the reduced mass the stretch of a bond to one of its atoms is too low, by up to about half where that atom is much the lighter. Reactants and products are each at their lowest found, and apart, from runs that aren't among those timed here. Atoms count as bonded within 1.22 times the sum of their covalent radii plus 0.1 Å, and hollows of different stacking aren't told apart.", "search": "The learned potential PET-MAD began 18 scans and 40 guesses with the bonds half made, and refined the lowest, which it also tried at 24 other places. Another learned potential climbed from 32 copies of the lowest tops. DFT tried 3 of the lowest paths, and a lower one may exist. Moves between sites and conformers are taken to be faster than the step. One calculator jumped between all these structures, which is the likely cause of any warning on its trajectory's energy.", "known_errors": ["Against 15 barriers of small molecules on Ru, Rh, Ir and NiAl, derived from measurements (three are those of functionals that match molecular beams, one of them RPBE), the mean absolute error was 0.41 eV (46% of the mean size) in rev-vdW-DF2, 0.50 (55%) in r²SCAN+rVV10, 0.35 (39%) in optB88-vdW and 0.16 (18%) in RPBE. On average rev-vdW-DF2 put the 7 from the gas 0.56 eV (77%) too low, the 5 splittings on the surface 0.29 eV (31%) too low and the 3 recombinations 0.28 eV (22%) too high. In rev-vdW-DF2, 29 differences between them of over 0.2 eV (0.87 on average) were 58% off, and 86% had the right sign. So rev-vdW-DF2 missed our pass mark (0.2 eV and 25%, with differences under 50% off and 85% right in sign). RPBE met it. Trends between faces are barely tested. No measured case had a halogen, a precursor or a large ligand, or was on Mo or a silicide.", "A random 162 steps were searched again on PET-MAD alone, about three times as hard and from another seed. In rev-vdW-DF2 its top was over 0.1 eV lower (about 14% of a typical barrier) in 24, and that much higher in 11. Only 10 of the lower ones were converged saddles that lead to the products, and those were at most 0.5 eV lower.", "As a test of the program alone, VASP made r²SCAN+rVV10 single points on the same structures for 1099 steps of smaller fragments without spin. Its barriers differed from our DFT code's by a mean 0.004 eV (0.6% of their mean size), and by at most 0.03."], "outcome": "The top is a saddle that was converged on DFT's forces, with a negative curvature along its mode. DFT relaxations from its two sides gave the structures before and after it. Those could stop at 0.05 eV/Å, so either may be a shelf and no true minimum.", "top_above_the_reactants_eV": {"rev-vdW-DF2": 0.96, "r²SCAN+rVV10": 1.05, "optB88-vdW": 0.95, "RPBE": 0.68, "range": "0.37 eV, 41% of their mean size (0.10 eV without RPBE)"}, "reaction_energy_eV": {"rev-vdW-DF2": 0.71, "r²SCAN+rVV10": 0.65, "optB88-vdW": 0.78, "RPBE": 0.66, "range": "0.13 eV, 19% of their mean size (0.13 eV without RPBE)", "signs": "agree"}, "rates": {"about": "By transition-state theory, at kT/h over the highest in free energy of the top and the two sides, with no tunnelling, diffusion or count of equivalent paths. Where two fragments meet, a constant is per site, and is to be multiplied by both coverages. The adsorbate's atoms vibrate harmonically on a rigid slab, with imaginary modes and those under 50 cm⁻¹ raised to that, which understates the entropy of what is loosely bound.", "°C": [200, 300, 400], "forward": {"rev-vdW-DF2_zero_point_change_to_the_top_eV": -0.05, "rev-vdW-DF2_prefactor_over_the_top_at_300_°C_per_s": "3.0e+13", "log10_rate_constant_per_s": {"rev-vdW-DF2": [3.7, 5.5, 6.7], "r²SCAN+rVV10": [2.8, 4.7, 6.1], "optB88-vdW": [3.8, 5.6, 6.8], "RPBE": [6.5, 7.8, 8.7], "range": [3.7, 3.1, 2.6], "range_without_RPBE": [1.0, 0.9, 0.7]}}, "backward": {"rev-vdW-DF2_zero_point_change_to_the_top_eV": -0.01, "rev-vdW-DF2_prefactor_over_the_top_at_300_°C_per_s": "2.3e+13", "log10_rate_constant_per_s": {"rev-vdW-DF2": [10.7, 11.2, 11.6], "r²SCAN+rVV10": [9.2, 10.0, 10.5], "optB88-vdW": [11.7, 12.0, 12.2], "RPBE": [13.0, 13.1, 13.1], "range": [3.8, 3.1, 2.6], "range_without_RPBE": [2.5, 2.0, 1.7]}}}, "in_rev-vdW-DF2": {"apart": {"SiHOC(CH3)(CHC(CH3)(O))*": "O to 1 Pt; C to 1 Pt (×2); Si to 3 Pt", "acac*": "O to 1 Pt (×2); C to 1 Pt (×2)", "SiH*": "Si to 3 Pt"}, "along_the_path": {"before": {"eV_against_the_top_on_the_structures_mesh": -0.75, "parting_O14–Si15_Å": 1.68, "bonded": "O to 1 Pt; C to 1 Pt (×2); Si to 3 Pt"}, "top": {"eV_against_the_top_on_the_structures_mesh": 0.0, "parting_O14–Si15_Å": 2.46, "bonded": "O to 1 Pt; C to 1 Pt; Si to 3 Pt"}, "after": {"eV_against_the_top_on_the_structures_mesh": -0.03, "parting_O14–Si15_Å": 3.01, "bonded": "O to 1 Pt; C to 1 Pt; Si to 3 Pt"}}, "at_the_top": {"bonds_to_the_slab_Å": {"O6–Pt(s)": [2.15], "C7–Pt(s)": [2.1], "Si15–Pt(s)": [2.3, 2.3, 2.37]}, "own_bonds_Å": {"C1–C5": 1.5, "C5–O6": 1.24, "C5–C7": 1.5, "C7–C9": 1.51, "C9–C10": 1.5, "C9–O14": 1.24, "Si15–H16": 1.49}, "bader_charge_e": 1.26, "bader_charges_e": {"C1": 0.0, "C5": 0.89, "O6": -1.04, "C7": -0.09, "C9": 0.9, "C10": -0.0, "O14": -1.15, "Si15": 2.03}, "work_function_eV": {"clean": 5.95, "with_it": 4.6}, "d_band_centre_of_the_bonded_atoms_when_clean_eV": -2.18, "largest_move_of_a_slab_atom_Å": 0.18, "wavenumbers_cm-1": "55i 33 85 107 126 139 150 166 182 192 207 250 264 366 387 433 491 494 566 606 659 683 786 874 908 944 969 1000 1007 1125 1173 1250 1329 1331 1389 1403 1411 1422 1552 1572 2134 2898 2912 2952 2967 3013 3044 3061", "structure_Å": "C1 0.00 0.00 4.31; H2 -0.48 -0.97 4.51; H3 -0.56 0.76 4.86; H4 1.04 -0.04 4.65; C5 -0.05 0.24 2.83; O6 0.99 -0.02 2.19; C7 -1.32 0.81 2.26; H8 -1.35 1.87 2.60; C9 -2.54 0.09 2.77; C10 -3.71 0.92 3.23; H11 -3.80 1.86 2.66; H12 -4.64 0.35 3.17; H13 -3.53 1.19 4.29; O14 -2.57 -1.14 2.92; Si15 -1.81 -3.13 1.69; H16 -1.65 -3.48 3.13; Pt(s) 1.15 -0.05 0.04; Pt(s) -1.48 1.03 0.18; Pt(s) -3.47 -3.42 0.12; Pt(s) -0.78 -4.57 0.11; Pt(s) -1.10 -1.72 0.01"}}, "run_times": ["a search for a fragment's poses with the learned potential PET-MAD (92 atoms): 735 s on 16 vCPUs (Intel Xeon).", "a search for a step's saddles with the learned potential PET-MAD (92 atoms): 1,411 s on 16 vCPUs (Intel Xeon).", "rev-vdW-DF2 search for a saddle and its ends in our DFT code, with the learned potential PET-MAD choosing the steps (92 atoms): 1,528 s on 16 vCPUs (Intel Xeon).", "rev-vdW-DF2 relaxation of a slab in our DFT code (76 atoms): 85 s on 16 vCPUs (Intel Xeon).", "rev-vdW-DF2 single point on a slab in our DFT code, with a search for lower electronic states, 3 runs (76 to 92 atoms): 26 to 856 s each on 16 vCPUs (AMD EPYC, Intel Xeon).", "r²SCAN+rVV10 single point on a slab in our DFT code, with a search for lower electronic states, 2 runs (76 to 92 atoms): 201 to 1,351 s each on 16 vCPUs (AMD EPYC, Intel Xeon).", "optB88-vdW single point on a slab in our DFT code, with a search for lower electronic states, 2 runs (76 to 92 atoms): 106 to 124 s each on 16 vCPUs (AMD EPYC).", "RPBE single point on a slab in our DFT code, with a search for lower electronic states, 2 runs (76 to 92 atoms): 68 to 88 s each on 16 vCPUs (AMD EPYC, Intel Xeon).", "searches for saddles and their ends with a learned potential, and not DFT (92 atoms): 24 s on one shared H100.", "rev-vdW-DF2 force constants of an adsorbate by finite differences in our DFT code, 3 runs (92 atoms): 628 to 1,578 s each on 16 vCPUs (AMD EPYC, Intel Xeon)."]}